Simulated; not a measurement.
{"material": "amorphous Si₇₆Zr₂₄ oxide", "family": "silicate glasses and oxynitrides", "design": {"base": "Si", "second": "Zr", "second_percent": 24, "third": null, "third_percent": 0, "fourth": null, "fourth_percent": 0, "nitrogen": 0}, "nominal_atomic_percent": {"O": 66.67, "Si": 25.33, "Zr": 8.0}, "method": "One cell of this glass, which learned potentials quenched from the melt and DFT then relaxed. One cell's values scatter about the glass's. Springs kept the hot anions from pairing. So fast a quench leaves more disorder than a real glass has, and the composition may really crystallise or unmix. VASP then calculated the cells in r²SCAN+rVV10 at one k-point, without spin. A learned potential proposes how the ions follow a strain or a field, and directions in which it slides are pinned. That can leave one cell's modulus a fifth too high. The moduli are Voigt's averages, an upper bound. Neighbours are counted within 1.32 times the cation's usual distance to its three nearest anions, and their means are over the cations. The mean bond length averages each kind of bond's median. The formation energy is from the elements' crystals and molecules, with no correction. The electrons' responses are plain r²SCAN's. The spectrum is of independent electrons on a finer mesh, with the empty bands raised by HSE06's shift. Tauc's line is fitted where α is 30,000 to 200,000 per cm, and no gap is given where it ends well below the cells' lowest transitions. The index is at 633 nm, from ε∞ in a finite field, with that spectrum's dispersion.", "check_against_measurements": {"summary": "Against measurements on dense films and bulk glasses of oxides and oxynitrides, this method's mean error, and its root-mean-square error in a change, were: density 1% low and 5% (45 cases); Young's modulus 18% low and 21% (29 cases); index 1% high and 3% (34 cases); dielectric constant κ 3% low and 37% (76 cases); Tauc gap 13% low and 23% (31 cases, and 1 with no value). Over amorphous materials of all sorts, they were 1% high and 2% for 50 bond lengths, and 1% high and 13% for 53 coordination numbers. No formation energy or thermal conductivity was compared.", "properties": {"density": {"bar": "met", "least_change_taken_as_resolved": "12%"}, "Young's modulus": {"bar": "missed, with an error in a change of 21% (23% among films), against a bar of 11% and 64% for predicting no change", "least_change_taken_as_resolved": "26%"}, "refractive index": {"bar": "missed, with an error in a change of 4.1% among films, against a bar of 3.5% and 19% for predicting no change", "least_change_taken_as_resolved": "7%"}, "dielectric constant κ": {"bar": "missed, with an error in a change of 37% (45% among films), against a bar of 15% and 90% for predicting no change", "least_change_taken_as_resolved": "57%"}, "Tauc gap": {"bar": "missed, with an error in a change of 23%, against a bar of 9% and 39% for predicting no change", "least_change_taken_as_resolved": "26%"}, "mean bond length": {"bar": "missed, with an error in a change of 2.7% among films, against a bar of 2% and 22% for predicting no change", "least_change_taken_as_resolved": "4%"}, "mean coordination number": {"bar": "missed, with an error in a change of 13% (15% among films), against a bar of 10% and 69% for predicting no change", "least_change_taken_as_resolved": "17%"}}}, "atoms_in_the_cell": {"O": 66, "Si": 25, "Zr": 8}, "density_g_per_cm3": 2.849, "youngs_modulus_gpa": 64.329, "mean_coordination": 4.273, "mean_bond_length_angstrom": 1.736, "formation_energy_ev_per_atom": -3.092, "static_dielectric_constant": 5.958, "refractive_index": 1.608, "tauc_gap_ev": 6.19, "bulk_modulus_gpa": 38.46, "shear_modulus_gpa": 26.338, "electronic_dielectric_constant": 2.54, "hse06_gap_between_levels_at_gamma_ev": 6.223, "failures": [], "structure_from_the_learned_potential": {"cubic_cell_side_angstrom": 11.343, "positions_angstrom": {"O": [[1.219, 6.037, 7.064], [8.475, 3.238, 5.578], [7.832, 9.426, 8.124], [11.111, 1.858, 2.846], [0.722, 0.682, 6.326], [9.565, 8.087, 3.528], [5.101, 0.366, 8.818], [2.464, 9.038, 0.717], [10.212, 5.511, 9.992], [6.958, 3.028, 0.782], [5.119, 8.344, 1.756], [4.265, 9.578, 10.119], [7.72, 7.556, 1.789], [0.595, 3.023, 9.558], [9.354, 3.035, 9.612], [10.194, 10.27, 7.166], [10.75, 4.734, 5.641], [4.801, 11.136, 3.718], [10.035, 8.242, 8.868], [11.013, 0.755, 8.831], [8.869, 9.864, 1.719], [4.952, 9.3, 7.801], [5.787, 7.197, 6.496], [2.434, 11.15, 10.394], [5.62, 6.83, 3.956], [3.371, 11.063, 6.024], [10.254, 7.807, 0.83], [2.741, 4.756, 8.678], [4.53, 2.923, 7.862], [2.638, 9.669, 3.673], [9.037, 1.094, 1.085], [6.891, 4.936, 2.684], [6.074, 4.594, 5.224], [5.991, 7.245, 9.04], [2.583, 1.205, 8.207], [7.434, 0.117, 10.293], [8.081, 6.244, 4.7], [4.513, 1.893, 2.253], [3.612, 4.21, 3.198], [2.225, 1.995, 3.531], [4.571, 8.925, 5.026], [6.718, 2.405, 3.384], [1.511, 1.896, 0.896], [1.729, 3.53, 6.198], [5.131, 4.883, 9.592], [1.396, 6.933, 9.574], [6.803, 8.921, 11.102], [7.66, 5.225, 9.885], [1.166, 4.094, 2.348], [9.002, 4.849, 7.659], [3.49, 7.148, 7.951], [8.952, 3.305, 2.484], [10.426, 2.755, 7.271], [4.287, 2.306, 4.993], [6.407, 1.405, 6.818], [9.307, 8.025, 6.272], [3.587, 2.905, 10.324], [6.623, 0.071, 1.844], [7.262, 8.713, 4.808], [6.638, 2.513, 9.228], [1.373, 10.105, 8.042], [4.178, 10.982, 1.09], [5.999, 6.44, 0.179], [8.812, 0.63, 3.386], [2.514, 6.46, 2.304], [1.652, 5.538, 4.528]], "Si": [[10.722, 2.358, 8.78], [8.624, 7.777, 4.83], [5.673, 1.751, 8.191], [3.764, 2.623, 3.5], [5.84, 7.982, 5.08], [3.774, 10.28, 4.66], [3.348, 10.163, 11.313], [9.298, 8.992, 7.604], [2.193, 6.241, 8.348], [6.397, 7.851, 0.888], [9.564, 1.826, 2.547], [0.181, 11.095, 7.542], [6.215, 5.95, 10.016], [9.616, 3.911, 6.45], [2.231, 5.092, 3.087], [6.68, 5.609, 4.14], [7.314, 3.44, 2.293], [9.037, 4.721, 9.255], [8.213, 11.263, 2.021], [9.169, 8.274, 1.941], [5.061, 0.362, 2.23], [1.006, 4.939, 5.882], [5.004, 7.682, 7.812], [1.172, 2.465, 2.347], [4.007, 3.875, 9.107]], "Zr": [[3.246, 8.277, 2.345], [7.792, 1.947, 10.685], [3.306, 10.572, 8.372], [6.412, 9.939, 9.448], [1.99, 1.81, 10.302], [2.443, 1.694, 6.267], [6.538, 2.702, 5.32], [10.918, 7.297, 10.292]]}}, "structure_relaxed_by_dft": {"cubic_cell_side_angstrom": 11.318, "positions_angstrom": {"O": [[1.206, 6.034, 7.057], [8.454, 3.237, 5.554], [7.809, 9.394, 8.107], [11.079, 1.86, 2.852], [0.718, 0.698, 6.303], [9.565, 8.052, 3.533], [5.075, 0.362, 8.816], [2.45, 8.997, 0.73], [10.218, 5.512, 9.958], [6.926, 3.021, 0.766], [5.119, 8.359, 1.776], [4.254, 9.536, 10.1], [7.702, 7.521, 1.805], [0.608, 3.019, 9.535], [9.34, 3.043, 9.584], [10.153, 10.255, 7.135], [10.72, 4.755, 5.609], [4.796, 11.116, 3.715], [10.03, 8.229, 8.85], [10.971, 0.76, 8.8], [8.851, 9.833, 1.738], [4.943, 9.288, 7.775], [5.792, 7.189, 6.474], [2.406, 11.096, 10.369], [5.584, 6.811, 3.944], [3.369, 11.048, 6.027], [10.233, 7.784, 0.836], [2.737, 4.734, 8.656], [4.526, 2.907, 7.83], [2.611, 9.676, 3.674], [9.019, 1.09, 1.087], [6.847, 4.928, 2.668], [6.04, 4.567, 5.216], [5.982, 7.24, 9.026], [2.567, 1.212, 8.199], [7.411, 0.111, 10.274], [8.047, 6.219, 4.688], [4.499, 1.889, 2.238], [3.617, 4.204, 3.207], [2.225, 1.986, 3.533], [4.554, 8.909, 5.001], [6.696, 2.399, 3.371], [1.51, 1.877, 0.899], [1.721, 3.539, 6.18], [5.136, 4.869, 9.547], [1.431, 6.924, 9.567], [6.807, 8.894, 11.09], [7.657, 5.234, 9.884], [1.168, 4.086, 2.348], [8.969, 4.853, 7.635], [3.492, 7.123, 7.91], [8.924, 3.312, 2.468], [10.415, 2.778, 7.243], [4.282, 2.288, 4.99], [6.404, 1.364, 6.805], [9.279, 7.985, 6.27], [3.605, 2.878, 10.304], [6.606, 0.065, 1.831], [7.251, 8.695, 4.772], [6.634, 2.51, 9.199], [1.36, 10.084, 8.013], [4.161, 10.954, 1.082], [5.96, 6.427, 0.19], [8.776, 0.638, 3.394], [2.531, 6.44, 2.277], [1.666, 5.555, 4.516]], "Si": [[10.704, 2.368, 8.749], [8.608, 7.746, 4.822], [5.666, 1.732, 8.173], [3.764, 2.616, 3.495], [5.827, 7.97, 5.056], [3.758, 10.272, 4.655], [3.331, 10.119, 11.293], [9.276, 8.966, 7.587], [2.198, 6.223, 8.326], [6.383, 7.833, 0.903], [9.533, 1.833, 2.555], [0.168, 11.078, 7.509], [6.201, 5.941, 10.003], [9.592, 3.926, 6.422], [2.239, 5.085, 3.08], [6.643, 5.586, 4.13], [7.283, 3.438, 2.275], [9.026, 4.729, 9.234], [8.194, 11.233, 2.026], [9.151, 8.244, 1.954], [5.048, 0.358, 2.22], [1.001, 4.952, 5.86], [5.002, 7.669, 7.788], [1.169, 2.454, 2.349], [4.007, 3.856, 9.084]], "Zr": [[3.247, 8.263, 2.373], [7.782, 1.94, 10.66], [3.29, 10.543, 8.35], [6.398, 9.901, 9.438], [1.993, 1.795, 10.281], [2.444, 1.71, 6.259], [6.522, 2.676, 5.311], [10.929, 7.299, 10.284]]}}, "run_times": ["melt and quench on the learned potential PET-MAD-S 1.6, 3 runs (99 atoms): 2,905 to 3,921 s each on 4 vCPUs (Intel Xeon).", "r²SCAN+rVV10 relaxation in VASP, 6 runs (99 to 102 atoms): 249 to 480 s each on 16 vCPUs (AMD EPYC, Intel Xeon).", "r²SCAN response to a field in VASP, 4 runs (99 to 102 atoms): 1,076 to 1,520 s each on 16 vCPUs (AMD EPYC, Intel Xeon).", "r²SCAN+rVV10 force constants in VASP, 4 runs (99 to 102 atoms): 380 to 834 s each on 16 vCPUs (AMD EPYC).", "r²SCAN+rVV10 elastic constants in VASP, 6 runs (99 to 102 atoms): 685 to 1,201 s each on 16 vCPUs (AMD EPYC, Intel Xeon).", "HSE06 levels in VASP, 4 runs (99 to 102 atoms): 120 to 177 s each on 16 vCPUs (AMD EPYC, Intel Xeon).", "r²SCAN optical spectrum in VASP, 4 runs (99 to 102 atoms): 365 to 854 s each on 16 vCPUs (AMD EPYC, Intel Xeon).", "melt and quench on the learned potential PET-MAD-S 1.6 (with VASP's single points, to correct its pressure), 3 runs (99 to 102 atoms): 5,544 to 5,961 s each on 4 vCPUs (AMD EPYC).", "r²SCAN response to a field in VASP (again, by damped steps, as the Born charges had missed their sum rule) (102 atoms): 1,832 s on 16 vCPUs (AMD EPYC)."]}